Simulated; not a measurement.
{"formula": "K2SrPa2O7", "space_group": "I4/mmm", "property": "band gap", "method": {"name": "HSE06, without phonons or spin–orbit coupling, but for the values that name the coupling", "program": "dft", "known_error": "In our three tests on gaps that end in an empty f level, HSE06 without spin–orbit coupling lay 0 to 1.1 eV above the measured optical gap."}, "notes": ["The change that spin–orbit coupling makes to the gap is from HSE06 made self-consistent with it.", "Coordinates of k are in the reciprocal axes of the conventional cell.", "The remaining notes are on the crystal's structure and ground state.", "Few compounds of Pa have been made, so a missing competing phase is likelier than usual."], "structure": {"cell": {"a": 4.37, "c": 22.368}, "sites": [["K", "4e", 0, 0, 0.1953], ["Sr", "2a", 0, 0, 0], ["Pa", "4e", 0, 0, 0.4026], ["O", "2b", 0, 0, 0.5], ["O", "4e", 0, 0, 0.312], ["O", "8g", 0, 0.5, 0.0836]], "relaxed_in": "r²SCAN", "starting_structure": "a calculated one from the Alexandria database"}, "values": {"band_gap_eV": 5.17, "gap_type": "direct", "valence_top_at": "Γ", "conduction_bottom_at": "Γ", "least_direct_gap_eV": 5.17, "band_gap_with_spin_orbit_eV": 4.65, "gap_type_with_spin_orbit": "indirect", "least_direct_gap_with_spin_orbit_eV": 4.7}, "ground_state": {"method": "r²SCAN", "program": "dft", "energy_above_hull_meV_per_atom": 49, "band_gap_eV": 3.56, "band_gap_with_spin_orbit_eV": 3.07, "magnetic_order": "none"}, "notes_on_the_results": {"notes": ["The conduction bands are as low at the zone-boundary point k = (0.5, 0.5, 0), to within 0.01 eV."]}, "run_times": {"this_property": ["HSE06 single point with band energies, 2 runs (12 atoms, 25 k-points): 23 s (bands at 2 k-points) and 51 s (bands at 5 k-points) on 16 vCPUs (Intel Xeon).", "HSE06+SOC single point with band energies (12 atoms, 25 k-points, bands at 2 k-points): 70 s on 16 vCPUs (AMD EPYC).", "Together these used 38 vCPU-minutes."]}}